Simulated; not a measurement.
{"formula": "La2ScAg3Sn4", "space_group": "P-4m2", "property": "relaxed structure and formation energy", "method": {"name": "r²SCAN", "program": "dft", "known_error": "On alloys and other crystals with few anions or none in our tests, it missed measured formation enthalpies by 0.05 eV per atom and volumes by 1.5% on average. Its competing phases and elements may have used any of our builds. Put on one zero, their energies agreed within 0.13 meV per atom in nine of ten, but about one magnetic run in fifty ended in another state."}, "notes": ["A learned potential took the relaxation's first steps, and DFT finished it. No distortion of lower symmetry was looked for, except any that an order of spins or orbitals brings, so the crystal may be unstable against one.", "The values with spin–orbit coupling rest on a further run, with no atom moved. All the others leave it out.", "The hull is built from a list of measured and predicted phases of these elements, in the same method. Most of those were relaxed by a learned potential and then loosely by DFT, which in a few left the potential's cell as it was.", "In our tests the cohesive energies of 22 transition metals missed by 0.4 eV per atom on average, and a compound carries its elements' errors in proportion.", "The states at the Fermi level are averaged over about 0.1 eV.", "A label such as Ag1 counts that element's sites, in the structure's order.", "Our list of phases has no other structure of this formula, so none was compared.", "r²SCAN puts grey tin, the reference for Sn, about 0.1 eV per atom too far below white tin, the metal (against the real difference in Mehl et al., arXiv:2010.07168). So a metal's formation energy can be about 0.1 eV too high for each Sn atom, as our fit to measured intermetallics also finds, with a wide scatter. That changes its energy above the hull only where elemental Sn is a competing phase."], "structure": {"cell": {"a": 4.607, "c": 11.993}, "sites": [["La", "2g", 0, 0.5, 0.2625], ["Sc", "1a", 0, 0, 0], ["Ag", "1b", 0.5, 0.5, 0], ["Ag", "2g", 0, 0.5, 0.6343], ["Sn", "1c", 0.5, 0.5, 0.5], ["Sn", "1d", 0, 0, 0.5], ["Sn", "2g", 0, 0.5, 0.8565]], "relaxed_in": "r²SCAN", "before_relaxation": {"source": "a calculated one from the Alexandria database", "space_group": "P-4m2", "cell": {"a": 4.607, "c": 12.125}, "sites": [["La", "2g", 0, 0.5, 0.2593], ["Sc", "1a", 0, 0, 0], ["Ag", "1b", 0.5, 0.5, 0], ["Ag", "2g", 0, 0.5, 0.6363], ["Sn", "1c", 0.5, 0.5, 0.5], ["Sn", "1d", 0, 0, 0.5], ["Sn", "2g", 0, 0.5, 0.857]]}}, "values": {"formation_energy_eV_per_atom": -0.54, "energy_above_hull_meV_per_atom": 76, "cohesive_energy_eV_per_atom": 3.89, "band_gap_eV": 0.0, "states_at_fermi_level_per_eV_per_atom": 0.23, "unenhanced_sommerfeld_coefficient_mJ_per_K2_per_mol_of_atoms": 0.54, "density_g_per_cm3": 7.31, "volume_Å3_per_atom": 25.46, "magnetic_order": "none", "formation_energy_with_spin_orbit_eV_per_atom": -0.542, "band_gap_with_spin_orbit_eV": 0.0, "states_at_fermi_level_with_spin_orbit_per_eV_per_atom": 0.23, "dimensions_of_bonding": 3, "is_polar": false, "nearest_neighbours_Å": {"Ag–Sn": 2.67, "Sc–Sn": 2.88, "La–Ag": 3.49}, "neighbours": {"La": "6 Ag (4 at 3.49 and 2 at 3.90 Å), 8 Sn (4 at 3.56 and 4 at 3.66 Å) and 2 Sc at 3.90 Å", "Sc": "4 Sn at 2.88 Å, 4 Ag at 3.26 Å and 4 La at 3.90 Å", "Ag1": "4 Sn at 2.88 Å, 4 Sc at 3.26 Å and 4 La at 3.90 Å", "Ag2": "5 Sn (1 at 2.67 and 4 at 2.81 Å) and 4 La at 3.49 Å", "Sn1 and Sn2": "4 Ag at 2.81 Å, 4 Sn at 3.26 Å and 4 La at 3.66 Å [distorted cuboctahedron]", "Sn3": "3 Ag (1 at 2.67 and 2 at 2.88 Å), 2 Sc at 2.88 Å and 4 La at 3.56 Å"}, "lowest_mixture_of_other_formulas": [{"formula": "La3Ag4Sn4", "space_group": "Immm", "share_of_atoms": 0.733, "formation_energy_eV_per_atom": -0.645, "structure_is_from": "the Materials Project"}, {"formula": "ScSn2", "space_group": "I4_1/amd", "share_of_atoms": 0.1, "formation_energy_eV_per_atom": -0.473, "structure_is_from": "the Materials Project"}, {"formula": "ScAgSn", "space_group": "P6_3mc", "share_of_atoms": 0.1, "formation_energy_eV_per_atom": -0.499, "structure_is_by_analogy": true}, {"formula": "ScSn", "space_group": "I4_1/amd", "share_of_atoms": 0.067, "formation_energy_eV_per_atom": -0.695, "structure_is_by_analogy": true}], "energy_above_that_mixture_meV_per_atom": 76}, "notes_on_the_results": {"notes": ["The formation energy is relative to double hcp La, hcp Sc (ferromagnetic in r²SCAN, unlike the real metal; the moments lower that metal by about 40 meV per Sc atom), fcc Ag and grey Sn.", "No lower state came from starting with parallel or opposed spins.", "It has no gap, as the valence and conduction bands overlap, by at least 0.28 eV.", "With spin–orbit coupling it has no gap, as the valence and conduction bands overlap by at least 0.28 eV. Without it there is none, as they overlap by at least 0.28 eV. The two overlaps come from different k-points, so a change in them needn't all be the coupling's."]}, "run_times": {"relaxation_and_ground_state": ["The learned potential PET-MAD, first guess at the structure, which DFT may not use (10 atoms): 13 s on 4 vCPUs (AMD EPYC).", "r²SCAN single point, 6 runs (10 atoms): from 15 s (128 k-points, light settings) to 36 s (384 k-points) on 4 vCPUs (AMD EPYC), summing to 2.4 min.", "r²SCAN single point, 3 runs (20 atoms, 64 k-points, spin-polarised, light settings): 18 to 25 s each on 16 vCPUs, summing to 63 s.", "r²SCAN relaxation (10 atoms, 144 k-points, 5 steps): 35 s on 4 vCPUs (AMD EPYC).", "r²SCAN relaxation (10 atoms, 384 k-points, 4 steps): 17 s on 16 vCPUs (AMD EPYC).", "r²SCAN single point with band energies, 2 runs (10 atoms, 196 k-points): 15 s (bands at 101 k-points) and 20 s (bands at 288 k-points) on 16 vCPUs (AMD EPYC).", "r²SCAN single point with band energies, 2 runs (10 atoms, 196 k-points): 20 s (bands at 10 k-points) and 25 s (bands at 35 k-points) on 4 vCPUs (AMD EPYC).", "r²SCAN single point with density of states (10 atoms, 147 k-points, 1,176-point k-mesh for the density of states): 14 s on 16 vCPUs (AMD EPYC).", "r²SCAN+SOC single point with density of states (10 atoms, 147 k-points, 1,176-point k-mesh for the density of states): 45 s on 16 vCPUs (AMD EPYC).", "r²SCAN+SOC single point with band energies (10 atoms, 147 k-points, bands at 11 k-points): 23 s on 16 vCPUs (AMD EPYC).", "Together these used 68 vCPU-minutes."]}}